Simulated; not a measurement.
{"formula": "Ba3Hf2TiO9", "space_group": "P-3m1", "property": "spin–orbit splittings at the band edges", "method": {"name": "r²SCAN with spin–orbit coupling", "program": "dft", "known_error": "In our tests on 11 semiconductors with no atom heavier than tellurium, r²SCAN's split-off energies were typically 5% under the measured ones (in Carrier and Wei, arXiv:cond-mat/0403409), while its gaps are usually too narrow, and its spin splittings have had only one test against measurement (Sakano et al., arXiv:1205.3005)."}, "notes": ["The bands, and so the gap, were made self-consistent with spin–orbit coupling, with no atom moved.", "The crystal has an inversion, which with time reversal keeps every level twofold, so no band's spins are split.", "The remaining notes are on the crystal's structure and ground state.", "In a wide-gap oxide of Ti, V, Nb, Ta, Mo or W, the gap in r²SCAN is typically 0 to 15% below the measured edge of absorption, by our tests."], "structure": {"cell": {"a": 5.816, "c": 7.128}, "sites": [["Ba", "1a", 0, 0, 0], ["Ba", "2d", "1/3", "2/3", 0.3363], ["Hf", "2d", "1/3", "2/3", 0.8284], ["Ti", "1b", 0, 0, 0.5], ["O", "3e", 0.5, 0, 0], ["O", "6i", 0.162, 0.838, 0.6606]], "relaxed_in": "r²SCAN", "starting_structure": "a calculated one from the Alexandria database"}, "values": {"r²SCAN_gap_without_the_coupling_eV": 3.11, "r²SCAN_gap_with_the_coupling_eV": 3.08, "valence_top_at": "A", "conduction_bottom_at": "Γ", "valence_spin_splitting_meV": 0, "valence_spin_splitting_coefficient_α_eV_Å": 0, "conduction_split_off_energy_eV": 0.089, "conduction_spin_splitting_meV": 0, "conduction_spin_splitting_coefficient_α_eV_Å": 0}, "ground_state": {"method": "r²SCAN", "program": "dft", "energy_above_hull_meV_per_atom": 5, "magnetic_order": "none"}, "notes_on_the_results": {"notes": ["Without the coupling, the valence edge at A has three levels within 3.1 meV. With it, the second pair of levels there lies 2.0 meV lower than the first, and the third 19 meV lower. The closest fit to one threefold level has a split-off energy of 18 meV. That doesn't count as a value, since unrelated levels can fit so small an energy by chance.", "Without the coupling, the conduction edge at Γ has three levels within 4.5 meV. With it, the second pair of levels there lies 4.3 meV higher than the first, and the third 92 meV higher. That fits one threefold level which the crystal field has split, with a split-off energy of 89 meV, though the levels' orbitals weren't examined."]}, "run_times": {"this_property": ["r²SCAN+SOC single point with band energies (15 atoms, 4×4×4 k-mesh, with a search for the band edges over many further k-points): 11 s on 16 vCPUs (AMD EPYC)."]}}